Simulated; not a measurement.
{"formula": "C18H12N2O4Zn", "space_group": "P-1", "property": "one free layer's structure and bands, and the energy to peel it off the crystal", "method": {"name": "r²SCAN+rVV10, with HSE06 for the gap that is marked so", "program": "dft", "known_error": "In our tests its exfoliation energies lay within the wide scatter of measurements for three crystals and 35% under the one measurement for a fourth, the gaps of 11 monolayers were on average a fifth narrower than tunnelling spectra give on a substrate (which itself narrows them), and the ionisation energies of three dichalcogenides were within 0.15 eV of the usual values on a substrate, so that with the narrow gaps their affinities came out 0.4 to 0.6 eV too large, while wide-gap BN's ionisation energy was 1.5 eV too small. Those tests were all without HSE06."}, "notes": ["Here k is in the reciprocal vectors of the layer's cell.", "The layer's values leave out spin–orbit coupling.", "The shortest contact between the crystal's layers is H–O.", "The layer was relaxed with about 14 Å of vacuum between its images, keeping its symmetry, and wasn't tested for distortions or unstable vibrations. Its cell is converged to about 0.3% by its stress, with any steps made between relaxations in fixed cells.", "The space group and the ground state are the bulk crystal's, as are the sizes of the errors in the later notes, though their warnings about the method hold for the layer too.", "The remaining notes are on the crystal's structure and ground state.", "The gap in r²SCAN+rVV10 is typically 20 to 30% too narrow, by our tests."], "caution": "Some of these results are doubtful; see the notes after them.", "structure": {"free_layer": {"layer_group_in_its_standard_setting": "p-1", "cell": {"a": 10.004, "b": 11.37, "gamma": 99.7}, "columns": ["element", "x", "y", "height_Å"], "atoms": [["N", 0.3056, 0.7647, -1.14], ["N", 0.3037, 0.1438, -1.05], ["N", 0.6963, 0.8562, 1.05], ["N", 0.6944, 0.2353, 1.14], ["H", 0.7627, 0.8232, -5.617], ["H", 0.9946, 0.8375, -4.653], ["H", 0.5819, 0.8958, -4.302], ["H", 0.4295, 0.7691, -2.777], ["H", 0.4323, 0.5503, -2.766], ["H", 0.5146, 0.4034, -1.479], ["H", 0.5075, 0.1843, -1.468], ["H", 0.8628, 0.9936, -1.107], ["H", 0.8306, 0.475, -0.662], ["H", 0.0999, 0.1214, -0.559], ["H", 0.8191, 0.2539, -0.5], ["H", 0.0901, 0.3363, -0.487], ["H", 0.9099, 0.6637, 0.487], ["H", 0.1809, 0.7461, 0.5], ["H", 0.9001, 0.8786, 0.559], ["H", 0.1694, 0.525, 0.662], ["H", 0.1372, 0.0064, 1.107], ["H", 0.4925, 0.8157, 1.468], ["H", 0.4854, 0.5966, 1.479], ["H", 0.5677, 0.4497, 2.766], ["H", 0.5705, 0.2309, 2.777], ["H", 0.4181, 0.1042, 4.302], ["H", 0.0055, 0.1625, 4.653], ["H", 0.2373, 0.1768, 5.617], ["Zn", 0.3102, 0.9562, -1.199], ["Zn", 0.6898, 0.0438, 1.199], ["C", 0.7843, 0.8593, -4.623], ["C", 0.9137, 0.8667, -4.089], ["C", 0.6827, 0.8994, -3.891], ["C", 0.9413, 0.9125, -2.807], ["C", 0.7107, 0.9482, -2.62], ["C", 0.0791, 0.9204, -2.209], ["C", 0.8401, 0.9544, -2.084], ["C", 0.3741, 0.711, -2.034], ["C", 0.3757, 0.5896, -2.013], ["C", 0.6032, 0.9931, -1.823], ["C", 0.4169, 0.2221, -1.286], ["C", 0.42, 0.3442, -1.283], ["C", 0.3013, 0.5188, -1.041], ["C", 0.3017, 0.3894, -1.003], ["C", 0.1899, 0.1864, -0.764], ["C", 0.1853, 0.3074, -0.716], ["C", 0.2338, 0.6978, -0.205], ["C", 0.2277, 0.5753, -0.125], ["C", 0.7723, 0.4247, 0.125], ["C", 0.7662, 0.3022, 0.205], ["C", 0.8147, 0.6926, 0.716], ["C", 0.8101, 0.8136, 0.764], ["C", 0.6983, 0.6106, 1.003], ["C", 0.6987, 0.4812, 1.041], ["C", 0.58, 0.6558, 1.283], ["C", 0.5831, 0.7779, 1.286], ["C", 0.3968, 0.0069, 1.823], ["C", 0.6243, 0.4104, 2.013], ["C", 0.6259, 0.289, 2.034], ["C", 0.1599, 0.0456, 2.084], ["C", 0.9209, 0.0796, 2.209], ["C", 0.2893, 0.0518, 2.62], ["C", 0.0587, 0.0875, 2.807], ["C", 0.3173, 0.1006, 3.891], ["C", 0.0863, 0.1333, 4.089], ["C", 0.2157, 0.1407, 4.623], ["O", 0.1815, 0.9312, -2.956], ["O", 0.4833, 0.9709, -2.27], ["O", 0.0897, 0.919, -0.941], ["O", 0.6367, 0.0527, -0.779], ["O", 0.3633, 0.9473, 0.779], ["O", 0.9103, 0.081, 0.941], ["O", 0.5167, 0.0291, 2.27], ["O", 0.8185, 0.0688, 2.956]], "relaxed_in": "r²SCAN+rVV10"}, "bulk_crystal": {"cell": {"a": 8.83, "b": 10.081, "c": 9.8, "alpha": 80.39, "beta": 74.82, "gamma": 71.76}, "sites": [["N", "2i", 0.1442, 0.3633, 0.209], ["N", "2i", 0.2478, 0.6477, 0.4267], ["H", "2i", 0.0224, 0.5538, 0.1223], ["H", "2i", 0.0968, 0.0922, 0.569], ["H", "2i", 0.1785, 0.864, 0.3904], ["H", "2i", 0.2051, 0.2707, 0.8858], ["H", "2i", 0.1878, 0.843, 0.9536], ["H", "2i", 0.2249, 0.0477, 0.0399], ["H", "2i", 0.2377, 0.5594, 0.905], ["H", "2i", 0.2857, 0.1736, 0.2807], ["H", "2i", 0.3378, 0.4326, 0.4453], ["H", "2i", 0.3799, 0.8708, 0.1621], ["H", "2i", 0.4554, 0.5803, 0.779], ["H", "2i", 0.5172, 0.1601, 0.0707], ["Zn", "2i", 0.0605, 0.6381, 0.6134], ["C", "2i", 0.1372, 0.3316, 0.6255], ["C", "2i", 0.1265, 0.0824, 0.6714], ["C", "2i", 0.1074, 0.8372, 0.7073], ["C", "2i", 0.135, 0.4694, 0.1066], ["C", "2i", 0.1521, 0.1955, 0.7171], ["C", "2i", 0.1396, 0.9558, 0.7566], ["C", "2i", 0.188, 0.1817, 0.8502], ["C", "2i", 0.1793, 0.9419, 0.8879], ["C", "2i", 0.2011, 0.0556, 0.9352], ["C", "2i", 0.2576, 0.4723, 0.9859], ["C", "2i", 0.2814, 0.2565, 0.1943], ["C", "2i", 0.2606, 0.7677, 0.348], ["C", "2i", 0.3502, 0.5272, 0.3788], ["C", "2i", 0.3725, 0.7705, 0.2192], ["C", "2i", 0.3984, 0.3589, 0.9669], ["C", "2i", 0.4099, 0.2499, 0.0761], ["C", "2i", 0.465, 0.521, 0.2518], ["C", "2i", 0.4773, 0.6449, 0.1673], ["O", "2i", 0.0085, 0.8644, 0.6268], ["O", "2i", 0.1069, 0.3398, 0.5057], ["O", "2i", 0.1601, 0.4314, 0.6734], ["O", "2i", 0.1794, 0.7126, 0.7461]], "relaxed_in": "r²SCAN+rVV10", "starting_structure": "a measured one from the Crystallography Open Database"}}, "values": {"exfoliation_energy_meV_per_Å2": 13.5, "exfoliation_energy_meV_per_atom": 21, "layer_band_gap_eV": 2.6, "layer_gap_is_direct": null, "layer_least_direct_gap_eV": 2.6, "layer_least_direct_gap_at": "Γ", "layer_band_gap_hse06_eV": 3.83, "layer_ionisation_energy_eV": 5.76, "layer_electron_affinity_eV": 3.17, "layer_magnetic_order": "none", "layer_thickness_between_outermost_nuclei_Å": 11.23, "layer_strain_when_freed_percent": {"least": -4.2, "greatest": 2.9}, "layer_spacing_in_the_crystal_Å": 7.0, "shortest_contact_between_layers_Å": 2.05}, "ground_state": {"method": "r²SCAN+rVV10", "program": "dft", "energy_above_hull_meV_per_atom": 199, "magnetic_order": "none"}, "notes_on_the_results": {"notes": ["The layer changes its shape when it's freed, with atoms moving by up to 0.7 Å.", "The crystal's layers may have a better stacking, from which peeling would take more, but the search for it didn't settle.", "The layer's gap comes out indirect, with its valence top at k = (0, 0.5) and its conduction bottom at k = (0.5, 0), but by under 0.1 eV, too little for the method to settle.", "In HSE06, by the DFT code, at the same positions and without spin–orbit coupling, the layer's gap is 3.83 eV, direct or nearly so. The crystal's gap in HSE06 is 3.97 eV.", "The remaining notes are on the crystal's structure and ground state.", "The crystal's relaxation moved far from the starting structure."]}, "run_times": {"this_property": ["r²SCAN+rVV10 single point, 12 runs (74 atoms): from 13 s (24 k-points) to 23 s (6 k-points, cell with vacuum) on 16 vCPUs (AMD EPYC), summing to 3.4 min.", "r²SCAN+rVV10 relaxation in a fixed cell, 7 runs (74 atoms, 6 k-points, cell with vacuum): from 37 s (8 steps) to 2.1 min (21 steps) on 16 vCPUs (AMD EPYC), summing to 9.2 min.", "r²SCAN+rVV10 single point with band energies, 2 runs (74 atoms, 6 k-points, cell with vacuum): 78 s (bands at 47 k-points) and 96 s (bands at 59 k-points) on 16 vCPUs (AMD EPYC).", "HSE06 single point with band energies (74 atoms, 4 k-points, bands at 2 k-points, cell with vacuum): 97 s on 32 vCPUs (AMD EPYC).", "HSE06 single point (74 atoms, 12 k-points): 33 s on 32 vCPUs (AMD EPYC).", "Together these used 5.3 vCPU-hours."]}}